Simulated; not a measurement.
{"material": "amorphous Hf₀.₉In₀.₁O₁.₉₅ on Si", "family": "amorphous insulators on silicon, germanium and other cubic channels", "design": {"channel": "Si", "host": "Hf", "guest": "In", "share": 0.1, "nitrogen": 0}, "what": "one periodic stack of amorphous Hf₀.₉In₀.₁O₁.₉₅ and Si(001), with two interfaces", "formula": "Hf34In4O90Si88", "method": "A stack is periodic, with two abrupt interfaces on Si(001), and has no native oxide, interlayer, hydrogen or fixed charge. The insulator has just enough extra anions to take the electrons of the faces' cut bonds. The insulator was melted and quenched between the faces by the learned potential PET-MAD, with every mass set to 25 u, under restraints that keep the channel whole, its back bonds free of anions, the anions apart and the film unpolarised. Then r²SCAN relaxed it for up to about eight steps at one k-point, with the channel's inner planes held, and lined up the two sides by the potentials at their atoms. The insulator's edges are medians over 6 cells of the glass alone, which PET-MAD quenched and r²SCAN relaxed. They are from PBE0 with 1/ε∞ of exact exchange, in one snapshot of PET-MAD's zero-point and 300 K vibrations. The channel's edges are HSE06's at r²SCAN's lattice, with the valence edge raised as spin–orbit coupling raises r²SCAN's. The code is our DFT code, but for the channel's lattice and spin–orbit shift and the glass's ε∞, which are VASP's.", "check_against_measurements": {"summary": "This method failed its check, against internal photoemission from one group on 12 channels and photoemission from seven groups on silicon. Between channels, a change in the insulator's conduction edge over the channel's valence edge was 0.68 eV off (root mean square), where 0.5 was allowed and predicting no change gives 0.70. A change of insulator was 0.69 eV off for electrons, against 0.64, and 0.87 for holes, against 0.92. Without silica, both were about twice as far off as predicting no change. Against internal photoemission, the conduction edges of insulators other than silica lay 0.5 eV too low on silicon, on average, and 0.5 eV too high on germanium. Barriers for holes were 0.7 eV too high on average, and Al₂O₃'s and HfO₂'s on silicon 0.9 to 2.3 eV too high. Nine of the alloy channels weren't compared, SiGe among them. The channel's gap, which the barrier for electrons subtracts, is unchecked, as are the density, the permittivity and the bonds.", "properties": {}}, "caveats": ["The potential feels no long-range field, and it sets where the ions near the interface end up, and so the interface's dipole. Melting eight pairs again in r²SCAN moved their mean barriers by up to 0.7 eV, and the standard errors leave that out.", "A stack has a gap if r²SCAN gives it over 0.3 eV at its one k-point. The others are averaged in, and the mean is unsound if they are the majority.", "By our own rule, a cell is partly crystallised if its cations' strongest Bragg peak is over half a perfect crystal's. Glassy ones have 0.15 to 0.4 of it, and some lie between.", "The hybrid's gaps of these glasses can miss those of real films by about 2 eV either way. Silica's is 9.9 eV against a measured 8.9 (Afanas'ev and Stesmans, 2000)."], "against_photoemission": "This very pair wasn't compared. In the check's HfO₂ on Si, the insulator's conduction edge over the channel's valence edge is 0.65 eV below the median of 3 series of measurements (whose values span 0.1 eV), and the barrier for holes is 1.12 eV above the median of 6 series of measurements (whose values span 0.6 eV). In the check's Hf₀.₉Si₀.₁O₂ on Si, the insulator's conduction edge over the channel's valence edge is 0.25 eV below one group's measured value, and the barrier for holes is 0.63 eV above one group's measured value. This design may miss by another amount.", "this_stack": {"electron_barrier_ev": 1.995, "hole_barrier_ev": 2.588, "r2scan_gap_at_one_k_point_ev": 0.141}, "mean_of_all_stacks": {"electron_barrier_ev": 1.417, "hole_barrier_ev": 3.167, "percent_with_a_gap": 50.0}, "partly_crystallised": false, "strongest_bragg_peak_of_the_cations": 0.237, "mean_atom_of_the_channel_faces": {"bonds_to_insulator_anions": 2.0, "bonds_to_insulator_cations": 0.0, "bonds_along_the_face": 0.0, "share_with_under_four_bonds": 0.0}, "largest_force_left_ev_angstrom": 0.081, "quench_ps": 13.8, "structure_from_learned_potential": {"lattice_angstrom": [[10.88, 0.0, 0.0], [0.0, 10.88, 0.0], [0.0, 0.0, 29.824]], "sites_fractional": [["Si", 0.9752, 0.9731, 0.4568], ["Si", 0.2671, 0.2661, 0.4579], ["Si", 0.9665, 0.5019, 0.4605], ["Si", 0.2851, 0.7616, 0.4577], ["Si", 0.4721, 0.9903, 0.4561], ["Si", 0.7703, 0.2793, 0.4564], ["Si", 0.4695, 0.4771, 0.4501], ["Si", 0.7659, 0.7679, 0.4555], ["Si", 0.1184, 0.3825, 0.4167], ["Si", 0.3663, 0.1258, 0.4088], ["Si", 0.1265, 0.867, 0.4143], ["Si", 0.3738, 0.6252, 0.4058], ["Si", 0.6227, 0.3727, 0.4093], ["Si", 0.8757, 0.1272, 0.4126], ["Si", 0.6218, 0.8811, 0.4126], ["Si", 0.8697, 0.6295, 0.4079], ["Si", 0.0024, 0.2525, 0.3672], ["Si", 0.2437, 0.996, 0.3655], ["Si", 0.0026, 0.7498, 0.3651], ["Si", 0.2425, 0.4979, 0.3654], ["Si", 0.4985, 0.2464, 0.3645], ["Si", 0.7491, 0.0031, 0.3661], ["Si", 0.5043, 0.7525, 0.3646], ["Si", 0.7468, 0.4998, 0.3643], ["Si", 0.125, 0.125, 0.3192], ["Si", 0.375, 0.375, 0.3192], ["Si", 0.125, 0.625, 0.3192], ["Si", 0.375, 0.875, 0.3192], ["Si", 0.625, 0.125, 0.3192], ["Si", 0.875, 0.375, 0.3192], ["Si", 0.625, 0.625, 0.3192], ["Si", 0.875, 0.875, 0.3192], ["Si", 0.0, 0.0, 0.2736], ["Si", 0.25, 0.25, 0.2736], ["Si", 0.0, 0.5, 0.2736], ["Si", 0.25, 0.75, 0.2736], ["Si", 0.5, 0.0, 0.2736], ["Si", 0.75, 0.25, 0.2736], ["Si", 0.5, 0.5, 0.2736], ["Si", 0.75, 0.75, 0.2736], ["Si", 0.125, 0.375, 0.228], ["Si", 0.375, 0.125, 0.228], ["Si", 0.125, 0.875, 0.228], ["Si", 0.375, 0.625, 0.228], ["Si", 0.625, 0.375, 0.228], ["Si", 0.875, 0.125, 0.228], ["Si", 0.625, 0.875, 0.228], ["Si", 0.875, 0.625, 0.228], ["Si", 0.0, 0.25, 0.1824], ["Si", 0.25, 0.0, 0.1824], ["Si", 0.0, 0.75, 0.1824], ["Si", 0.25, 0.5, 0.1824], ["Si", 0.5, 0.25, 0.1824], ["Si", 0.75, 0.0, 0.1824], ["Si", 0.5, 0.75, 0.1824], ["Si", 0.75, 0.5, 0.1824], ["Si", 0.125, 0.125, 0.1368], ["Si", 0.375, 0.375, 0.1368], ["Si", 0.125, 0.625, 0.1368], ["Si", 0.375, 0.875, 0.1368], ["Si", 0.625, 0.125, 0.1368], ["Si", 0.875, 0.375, 0.1368], ["Si", 0.625, 0.625, 0.1368], ["Si", 0.875, 0.875, 0.1368], ["Si", 0.9994, 0.0006, 0.0929], ["Si", 0.2529, 0.2458, 0.0899], ["Si", 0.0031, 0.4974, 0.0898], ["Si", 0.2534, 0.7461, 0.0901], ["Si", 0.5004, 0.9983, 0.0888], ["Si", 0.7507, 0.2518, 0.0899], ["Si", 0.5047, 0.4985, 0.089], ["Si", 0.7481, 0.7511, 0.0909], ["Si", 0.125, 0.3675, 0.0437], ["Si", 0.3818, 0.1255, 0.0413], ["Si", 0.1237, 0.8745, 0.0487], ["Si", 0.3775, 0.6223, 0.0424], ["Si", 0.6388, 0.3798, 0.0409], ["Si", 0.877, 0.1244, 0.0465], ["Si", 0.6207, 0.8691, 0.0422], ["Si", 0.8793, 0.6294, 0.0466], ["Si", 0.019, 0.2208, 0.9973], ["Si", 0.2272, 0.0126, 0.0024], ["Si", 0.9793, 0.775, 0.001], ["Si", 0.2728, 0.47, 0.0001], ["Si", 0.4929, 0.2746, 0.9964], ["Si", 0.771, 0.9804, 0.0026], ["Si", 0.5229, 0.7189, 0.9931], ["Si", 0.7515, 0.5316, 0.9949], ["O", 0.3993, 0.7822, 0.5983], ["O", 0.1641, 0.7528, 0.5859], ["O", 0.2475, 0.9343, 0.9567], ["In", 0.1654, 0.3155, 0.7919], ["O", 0.3322, 0.32, 0.8408], ["O", 0.6323, 0.5256, 0.6513], ["O", 0.6252, 0.4012, 0.8058], ["O", 0.0726, 0.8078, 0.6622], ["O", 0.2747, 0.2311, 0.9181], ["O", 0.9819, 0.3677, 0.7743], ["O", 0.0183, 0.7484, 0.8668], ["O", 0.4552, 0.6126, 0.7112], ["Hf", 0.2183, 0.3971, 0.8954], ["O", 0.4381, 0.8338, 0.681], ["O", 0.6359, 0.6225, 0.9837], ["O", 0.9349, 0.5174, 0.6086], ["O", 0.0088, 0.9296, 0.808], ["O", 0.0745, 0.5125, 0.8736], ["Hf", 0.3104, 0.6397, 0.5676], ["O", 0.8344, 0.5201, 0.9494], ["O", 0.5464, 0.5559, 0.8739], ["Hf", 0.575, 0.2658, 0.7429], ["O", 0.3139, 0.6156, 0.6441], ["O", 0.2381, 0.7163, 0.7153], ["O", 0.9232, 0.8604, 0.7244], ["O", 0.7293, 0.0276, 0.7181], ["O", 0.2484, 0.5039, 0.7808], ["Hf", 0.0242, 0.6398, 0.5693], ["Hf", 0.791, 0.6163, 0.6377], ["Hf", 0.6001, 0.9655, 0.8177], ["O", 0.865, 0.9905, 0.6369], ["O", 0.9428, 0.1336, 0.7007], ["O", 0.3893, 0.3803, 0.988], ["O", 0.9824, 0.28, 0.5455], ["Hf", 0.8617, 0.3462, 0.587], ["Hf", 0.4305, 0.7015, 0.8812], ["O", 0.7617, 0.2762, 0.7474], ["Hf", 0.0934, 0.1423, 0.5464], ["O", 0.6822, 0.7732, 0.6705], ["O", 0.4316, 0.3838, 0.7494], ["Hf", 0.9097, 0.0273, 0.7588], ["O", 0.9787, 0.9863, 0.8965], ["O", 0.7231, 0.0465, 0.9576], ["Hf", 0.6267, 0.5923, 0.543], ["O", 0.3719, 0.387, 0.6572], ["Hf", 0.8761, 0.8749, 0.8525], ["O", 0.5142, 0.5444, 0.4947], ["O", 0.5038, 0.0921, 0.8692], ["Hf", 0.1359, 0.864, 0.9108], ["O", 0.4746, 0.6391, 0.7996], ["Hf", 0.302, 0.502, 0.707], ["O", 0.1026, 0.0158, 0.7375], ["O", 0.8768, 0.7445, 0.596], ["In", 0.2747, 0.1129, 0.7189], ["Hf", 0.756, 0.7829, 0.7341], ["O", 0.7532, 0.2004, 0.5962], ["Hf", 0.3266, 0.1416, 0.8654], ["O", 0.8364, 0.4821, 0.8485], ["Hf", 0.6536, 0.1363, 0.9071], ["O", 0.6437, 0.7139, 0.5938], ["O", 0.0392, 0.6598, 0.7805], ["Hf", 0.8235, 0.3201, 0.807], ["O", 0.079, 0.0705, 0.6054], ["O", 0.572, 0.1192, 0.7832], ["O", 0.2691, 0.6865, 0.5035], ["Hf", 0.2589, 0.8067, 0.6489], ["O", 0.9061, 0.15, 0.8131], ["O", 0.9903, 0.5781, 0.5066], ["Hf", 0.4012, 0.7599, 0.7524], ["Hf", 0.7751, 0.1479, 0.6642], ["O", 0.5505, 0.2355, 0.9486], ["Hf", 0.6864, 0.5799, 0.8312], ["O", 0.1226, 0.1143, 0.9897], ["O", 0.3722, 0.3713, 0.4658], ["O", 0.7, 0.9713, 0.5532], ["O", 0.247, 0.7416, 0.8869], ["O", 0.7187, 0.698, 0.4996], ["Hf", 0.5327, 0.3723, 0.6277], ["O", 0.172, 0.5182, 0.5722], ["O", 0.7777, 0.9036, 0.7936], ["Hf", 0.9216, 0.595, 0.8969], ["O", 0.8724, 0.8683, 0.4681], ["Hf", 0.0451, 0.6847, 0.7162], ["O", 0.458, 0.1421, 0.7059], ["O", 0.8731, 0.8769, 0.9878], ["O", 0.8833, 0.3152, 0.6531], ["O", 0.7248, 0.9875, 0.8689], ["O", 0.0263, 0.023, 0.504], ["In", 0.004, 0.3449, 0.705], ["Hf", 0.545, 0.9824, 0.7017], ["O", 0.7869, 0.7105, 0.8696], ["O", 0.2259, 0.2061, 0.5049], ["O", 0.7162, 0.2306, 0.5031], ["O", 0.1903, 0.2897, 0.7204], ["O", 0.8636, 0.3932, 0.4685], ["Hf", 0.6215, 0.1356, 0.5477], ["O", 0.4691, 0.7492, 0.9441], ["Hf", 0.5037, 0.6745, 0.6458], ["O", 0.7324, 0.645, 0.7732], ["In", 0.2039, 0.3503, 0.6122], ["O", 0.5094, 0.2534, 0.5796], ["O", 0.9723, 0.2479, 0.9463], ["O", 0.5765, 0.8552, 0.7545], ["Hf", 0.4329, 0.4643, 0.8126], ["O", 0.2361, 0.989, 0.6639], ["O", 0.0941, 0.2729, 0.8596], ["O", 0.0291, 0.7334, 0.9513], ["Hf", 0.1605, 0.6388, 0.8295], ["O", 0.2107, 0.4947, 0.9519], ["O", 0.3774, 0.8773, 0.4675], ["Hf", 0.0415, 0.9905, 0.6648], ["O", 0.3138, 0.5393, 0.8627], ["O", 0.251, 0.1351, 0.7975], ["Hf", 0.7355, 0.8871, 0.6077], ["O", 0.5109, 0.0645, 0.4999], ["O", 0.8693, 0.6365, 0.6965], ["Hf", 0.9607, 0.1701, 0.8856], ["O", 0.2613, 0.7766, 0.8014], ["O", 0.3507, 0.9472, 0.7536], ["O", 0.1079, 0.5134, 0.6945], ["O", 0.4973, 0.8412, 0.8474], ["O", 0.7239, 0.4601, 0.5689], ["O", 0.218, 0.9864, 0.8639], ["O", 0.6275, 0.2738, 0.6744], ["Hf", 0.1938, 0.9516, 0.7955], ["O", 0.7862, 0.2391, 0.8776], ["O", 0.4741, 0.5423, 0.5845], ["O", 0.6219, 0.0139, 0.6409]]}, "structure_after_r2scan": {"lattice_angstrom": [[10.88, 0.0, 0.0], [0.0, 10.88, 0.0], [0.0, 0.0, 29.824]], "sites_fractional": [["Si", 0.9752, 0.973, 0.4582], ["Si", 0.2686, 0.267, 0.4587], ["Si", 0.9654, 0.4993, 0.4612], ["Si", 0.2823, 0.7617, 0.4593], ["Si", 0.4699, 0.989, 0.4585], ["Si", 0.7685, 0.2791, 0.4583], ["Si", 0.4669, 0.4811, 0.4529], ["Si", 0.768, 0.7667, 0.4567], ["Si", 0.1183, 0.3819, 0.4167], ["Si", 0.3684, 0.1262, 0.4094], ["Si", 0.1262, 0.8684, 0.4146], ["Si", 0.3721, 0.6265, 0.4067], ["Si", 0.6217, 0.376, 0.4111], ["Si", 0.8745, 0.1273, 0.4138], ["Si", 0.6214, 0.8804, 0.4139], ["Si", 0.8704, 0.6285, 0.408], ["Si", 0.0015, 0.2516, 0.3679], ["Si", 0.245, 0.9964, 0.3663], ["Si", 0.0032, 0.7499, 0.3656], ["Si", 0.2429, 0.4979, 0.366], ["Si", 0.4998, 0.2481, 0.3655], ["Si", 0.7487, 0.0025, 0.3672], ["Si", 0.5039, 0.7524, 0.3656], ["Si", 0.7465, 0.4994, 0.365], ["Si", 0.125, 0.125, 0.3192], ["Si", 0.375, 0.375, 0.3192], ["Si", 0.125, 0.625, 0.3192], ["Si", 0.375, 0.875, 0.3192], ["Si", 0.625, 0.125, 0.3192], ["Si", 0.875, 0.375, 0.3192], ["Si", 0.625, 0.625, 0.3192], ["Si", 0.875, 0.875, 0.3192], ["Si", 0.0, 0.0, 0.2736], ["Si", 0.25, 0.25, 0.2736], ["Si", 0.0, 0.5, 0.2736], ["Si", 0.25, 0.75, 0.2736], ["Si", 0.5, 0.0, 0.2736], ["Si", 0.75, 0.25, 0.2736], ["Si", 0.5, 0.5, 0.2736], ["Si", 0.75, 0.75, 0.2736], ["Si", 0.125, 0.375, 0.228], ["Si", 0.375, 0.125, 0.228], ["Si", 0.125, 0.875, 0.228], ["Si", 0.375, 0.625, 0.228], ["Si", 0.625, 0.375, 0.228], ["Si", 0.875, 0.125, 0.228], ["Si", 0.625, 0.875, 0.228], ["Si", 0.875, 0.625, 0.228], ["Si", 0.0, 0.25, 0.1824], ["Si", 0.25, 0.0, 0.1824], ["Si", 0.0, 0.75, 0.1824], ["Si", 0.25, 0.5, 0.1824], ["Si", 0.5, 0.25, 0.1824], ["Si", 0.75, 0.0, 0.1824], ["Si", 0.5, 0.75, 0.1824], ["Si", 0.75, 0.5, 0.1824], ["Si", 0.125, 0.125, 0.1368], ["Si", 0.375, 0.375, 0.1368], ["Si", 0.125, 0.625, 0.1368], ["Si", 0.375, 0.875, 0.1368], ["Si", 0.625, 0.125, 0.1368], ["Si", 0.875, 0.375, 0.1368], ["Si", 0.625, 0.625, 0.1368], ["Si", 0.875, 0.875, 0.1368], ["Si", 0.0003, 0.9995, 0.0932], ["Si", 0.2535, 0.2452, 0.0904], ["Si", 0.0034, 0.4973, 0.0906], ["Si", 0.254, 0.7453, 0.0908], ["Si", 0.5011, 0.9977, 0.0895], ["Si", 0.7512, 0.2514, 0.0907], ["Si", 0.5057, 0.4983, 0.0893], ["Si", 0.7482, 0.7511, 0.0913], ["Si", 0.1247, 0.3681, 0.0447], ["Si", 0.3831, 0.1242, 0.042], ["Si", 0.1245, 0.8721, 0.0492], ["Si", 0.3777, 0.623, 0.0429], ["Si", 0.6411, 0.3796, 0.0414], ["Si", 0.877, 0.1247, 0.0474], ["Si", 0.6207, 0.8695, 0.0426], ["Si", 0.881, 0.6295, 0.0476], ["Si", 0.0206, 0.2204, 0.9994], ["Si", 0.228, 0.0118, 0.0044], ["Si", 0.9793, 0.7751, 0.002], ["Si", 0.2747, 0.4687, 0.002], ["Si", 0.4949, 0.2733, 0.9985], ["Si", 0.7717, 0.9811, 0.0041], ["Si", 0.5233, 0.719, 0.9945], ["Si", 0.7528, 0.5328, 0.9965], ["O", 0.401, 0.7783, 0.5991], ["O", 0.1676, 0.7523, 0.5873], ["O", 0.2477, 0.9352, 0.9583], ["In", 0.1724, 0.3207, 0.7919], ["O", 0.3404, 0.3241, 0.843], ["O", 0.6432, 0.5324, 0.6529], ["O", 0.6317, 0.4086, 0.8058], ["O", 0.0738, 0.8095, 0.6628], ["O", 0.2747, 0.2333, 0.9189], ["O", 0.9888, 0.3658, 0.7734], ["O", 0.0226, 0.7537, 0.8671], ["O", 0.456, 0.6119, 0.7118], ["Hf", 0.2218, 0.4015, 0.896], ["O", 0.4398, 0.8333, 0.6809], ["O", 0.6358, 0.6219, 0.9861], ["O", 0.9252, 0.5234, 0.6073], ["O", 0.0121, 0.9343, 0.8084], ["O", 0.079, 0.5193, 0.8759], ["Hf", 0.3097, 0.6328, 0.5688], ["O", 0.835, 0.5238, 0.9506], ["O", 0.5504, 0.5605, 0.874], ["Hf", 0.5806, 0.267, 0.7451], ["O", 0.3152, 0.6141, 0.6455], ["O", 0.2396, 0.7287, 0.7157], ["O", 0.9252, 0.8743, 0.7241], ["O", 0.7259, 0.0363, 0.7176], ["O", 0.2517, 0.5042, 0.7818], ["Hf", 0.0302, 0.6386, 0.5691], ["Hf", 0.7968, 0.6311, 0.6402], ["Hf", 0.6022, 0.9707, 0.8186], ["O", 0.865, 0.9998, 0.6372], ["O", 0.9456, 0.1392, 0.7017], ["O", 0.3908, 0.3786, 0.9909], ["O", 0.9802, 0.2746, 0.5476], ["Hf", 0.8638, 0.3526, 0.5871], ["Hf", 0.4332, 0.7051, 0.8815], ["O", 0.7677, 0.2743, 0.75], ["Hf", 0.0952, 0.141, 0.5479], ["O", 0.6862, 0.7841, 0.6713], ["O", 0.4366, 0.3844, 0.7503], ["Hf", 0.9136, 0.0361, 0.7602], ["O", 0.9809, 0.9902, 0.8975], ["O", 0.7252, 0.0481, 0.9591], ["Hf", 0.6259, 0.5944, 0.5445], ["O", 0.3998, 0.3851, 0.6556], ["Hf", 0.8791, 0.8799, 0.8529], ["O", 0.5043, 0.554, 0.4975], ["O", 0.505, 0.0917, 0.8722], ["Hf", 0.1387, 0.8679, 0.9111], ["O", 0.4722, 0.6438, 0.8002], ["Hf", 0.3108, 0.4914, 0.7039], ["O", 0.1069, 0.0239, 0.7386], ["O", 0.8827, 0.7547, 0.5977], ["In", 0.2813, 0.1142, 0.7197], ["Hf", 0.7607, 0.7918, 0.7352], ["O", 0.733, 0.2234, 0.5994], ["Hf", 0.3304, 0.1457, 0.8665], ["O", 0.8431, 0.4862, 0.8496], ["Hf", 0.6564, 0.1382, 0.9084], ["O", 0.6482, 0.7182, 0.5942], ["O", 0.0421, 0.6638, 0.7812], ["Hf", 0.8313, 0.3248, 0.8083], ["O", 0.0783, 0.0672, 0.6061], ["O", 0.5737, 0.1306, 0.7888], ["O", 0.2618, 0.6867, 0.5048], ["Hf", 0.2607, 0.8089, 0.6488], ["O", 0.9122, 0.1542, 0.8157], ["O", 0.9895, 0.5774, 0.5064], ["Hf", 0.4023, 0.763, 0.7526], ["Hf", 0.7793, 0.1535, 0.6654], ["O", 0.5526, 0.2355, 0.9507], ["Hf", 0.6932, 0.5834, 0.8327], ["O", 0.1236, 0.1138, 0.9926], ["O", 0.3724, 0.3725, 0.4685], ["O", 0.712, 0.9817, 0.5518], ["O", 0.2502, 0.7452, 0.8883], ["O", 0.7226, 0.6941, 0.5004], ["Hf", 0.5659, 0.3732, 0.6254], ["O", 0.1684, 0.519, 0.5727], ["O", 0.7806, 0.9132, 0.7938], ["Hf", 0.9266, 0.6021, 0.8991], ["O", 0.873, 0.8676, 0.4696], ["Hf", 0.0537, 0.6843, 0.7171], ["O", 0.4664, 0.14, 0.7074], ["O", 0.8738, 0.8776, 0.9897], ["O", 0.8939, 0.3143, 0.6517], ["O", 0.7275, 0.991, 0.8697], ["O", 0.0291, 0.0211, 0.505], ["In", 0.0154, 0.3452, 0.7039], ["Hf", 0.5499, 0.9807, 0.6982], ["O", 0.7915, 0.7155, 0.8717], ["O", 0.2269, 0.2033, 0.5046], ["O", 0.7099, 0.2308, 0.5045], ["O", 0.203, 0.2945, 0.7186], ["O", 0.8629, 0.3916, 0.4713], ["Hf", 0.6174, 0.136, 0.5497], ["O", 0.4714, 0.7498, 0.9451], ["Hf", 0.5045, 0.6737, 0.6464], ["O", 0.7375, 0.6578, 0.776], ["In", 0.294, 0.2816, 0.603], ["O", 0.4918, 0.2523, 0.5809], ["O", 0.9755, 0.2493, 0.9484], ["O", 0.5788, 0.8616, 0.7541], ["Hf", 0.4377, 0.4683, 0.813], ["O", 0.2382, 0.9916, 0.6643], ["O", 0.0947, 0.2811, 0.8605], ["O", 0.0267, 0.7334, 0.9518], ["Hf", 0.1636, 0.6423, 0.8304], ["O", 0.2149, 0.4942, 0.9535], ["O", 0.3753, 0.8766, 0.4697], ["Hf", 0.0424, 0.9906, 0.6667], ["O", 0.3177, 0.5438, 0.8634], ["O", 0.2533, 0.1412, 0.7987], ["Hf", 0.7423, 0.8928, 0.6061], ["O", 0.5057, 0.0613, 0.5033], ["O", 0.8733, 0.6462, 0.699], ["Hf", 0.9642, 0.1745, 0.8869], ["O", 0.2632, 0.7805, 0.8025], ["O", 0.3533, 0.951, 0.7552], ["O", 0.1142, 0.5154, 0.696], ["O", 0.5023, 0.8447, 0.8483], ["O", 0.7094, 0.4512, 0.5693], ["O", 0.2211, 0.9898, 0.8646], ["O", 0.6349, 0.2785, 0.6773], ["Hf", 0.1968, 0.9558, 0.7963], ["O", 0.7896, 0.2428, 0.8797], ["O", 0.4786, 0.5437, 0.5867], ["O", 0.6221, 0.0185, 0.6372]]}, "definitions": "The barrier for holes is the channel's valence edge less the insulator's, and that for electrons is the insulator's conduction edge less the channel's. By our own rule, the glass's valence edge passes over one filled level for every 20 anions, which in oxides usually puts it 0.2 to 0.7 eV under the highest, and with nitrogen can put it further. Its conduction edge passes over up to as many empty levels that are spread over fewer than ten atoms.", "run_times": ["r²SCAN and HSE06 on the channel's crystal in our DFT code (8 atoms): 26 s on 16 vCPUs (Intel Xeon).", "melt, quench and vibrations of the glass with PET-MAD, 6 runs (106 atoms): 1,585 to 1,782 s each on 4 vCPUs (AMD EPYC, Intel Xeon).", "r²SCAN relaxation of the glass in our DFT code, 6 runs (106 atoms): 212 to 595 s each on 16 vCPUs (AMD EPYC).", "levels of the glass in our DFT code, once with HSE06 and twice with dielectric-dependent PBE0, 6 runs (106 atoms): 540 to 1,050 s each on 16 vCPUs (AMD EPYC).", "melt and quench of the insulator on the channel with PET-MAD, 10 runs (216 atoms): 1,036 to 1,395 s each on 16 vCPUs (AMD EPYC).", "r²SCAN relaxation of the stack in our DFT code, 10 runs (216 atoms): 170 to 409 s each on 16 vCPUs (AMD EPYC, Intel Xeon)."]}